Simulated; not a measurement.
{"formula": "Cs4AgI3", "space_group": "Cmmm", "property": "spin–orbit splittings at the band edges", "method": {"name": "r²SCAN with spin–orbit coupling", "program": "dft", "known_error": "In our tests on 11 semiconductors with no atom heavier than tellurium, r²SCAN's split-off energies were typically 5% under the measured ones (in Carrier and Wei, arXiv:cond-mat/0403409), while its gaps are usually too narrow, and its spin splittings have had only one test against measurement (Sakano et al., arXiv:1205.3005)."}, "notes": ["The bands, and so the gap, were made self-consistent with spin–orbit coupling, with no atom moved.", "The crystal has an inversion, which with time reversal keeps every level twofold, so no band's spins are split.", "Coordinates of k are in the reciprocal axes of the conventional cell.", "The remaining notes are on the crystal's structure and ground state.", "r²SCAN+rVV10 puts Cu's and Ag's filled d levels too high, so such a compound's gap is typically 1 to 2 eV too narrow, and can close."], "values": {"r²SCAN_gap_without_the_coupling_eV": 2.47, "r²SCAN_gap_with_the_coupling_eV": 2.46, "valence_top_at": "zone-boundary point k = (0.5, 0.5, 0.5)", "conduction_bottom_at": "zone-boundary point k = (0, 0, 0.5)", "valence_spin_splitting_meV": 0, "valence_spin_splitting_coefficient_α_eV_Å": 0, "conduction_spin_splitting_meV": 0, "conduction_spin_splitting_coefficient_α_eV_Å": 0}, "structure": {"cell": {"a": 10.826, "b": 15.268, "c": 5.387}, "sites": [["Cs", "4g", 0.2535, 0, 0], ["Cs", "4j", 0, 0.2522, 0.5], ["Ag", "2c", 0.5, 0, 0.5], ["I", "2d", 0, 0, 0.5], ["I", "4e", 0.25, 0.25, 0]], "relaxed_in": "r²SCAN+rVV10", "starting_structure": "a calculated one from the Alexandria database"}, "ground_state": {"method": "r²SCAN+rVV10", "program": "dft", "energy_above_hull_meV_per_atom": 94, "magnetic_order": "none"}, "notes_on_the_results": {"notes": ["Without the coupling, neither edge is a threefold level that lies clear of the other bands, so no split-off energy is given."]}, "run_times": {"this_property": ["r²SCAN single point, 2 runs (8 atoms): 10 s (24 k-points) and 24 s (96 k-points) on 4 vCPUs (Intel Xeon).", "r²SCAN single point with band energies, 3 runs (8 atoms, 24 k-points): from 17 s (bands at 10 k-points) to 28 s (bands at 38 k-points) on 4 vCPUs (Intel Xeon), summing to 68 s.", "r²SCAN+SOC single point with band energies (8 atoms, 24 k-points, with a search for the band edges over many further k-points): 19 s on 16 vCPUs (Intel Xeon).", "Together these used 12 vCPU-minutes."]}}